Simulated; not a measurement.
{"material": "amorphous SiO₂/largely crystalline HfO₂ with an oxide layer of 75% Nb and 25% Al", "family": "dipole layers between amorphous silica and largely crystalline hafnia", "design": {"dopant": "Nb", "codopant": "Al", "share": 25}, "added_cations_1e14_per_cm2": {"Al": 1.81, "Nb": 5.44}, "method": "Learned potentials made this structure. NEP89 quenched the two films, and PET-MAD relaxed them, and then, with every mass set to 25 u, melted the middle of the stack at 5000 K, held it at 3200 K for 4.5 ps, cooled it to 1400 K in 9 ps and then to 100 K, and relaxed it. r²SCAN at 500 eV (PAW, Γ point, dipole correction) then relaxed it for up to 12 steps, towards 0.12 eV/Å. Atoms tagged 0 stayed where the potentials put them, and those tagged 2 moved as one body. The undoped stacks' and crystalline oxides' values were calculated beforehand in the DFT code, with the same PAW files. A threshold shift is the vacuum step of a blank, which is the same stack with a layer of HfO₂, less this stack's.", "check_against_measurements": "This method missed its check: for six elements, differences between mean shifts were 0.32 V off, where 0.25 was allowed and predicting no change gives 0.44. That supports a large change's direction, and not its size. The other quantities are unchecked. Measured with Al alone, in other stacks: +40 mV for each 10¹⁴/cm² (Suarez-Segovia et al., IEEE Electron Device Letters), and +0.12 V for 0.56 nm of its oxide (Zheng et al., IEEE Transactions on Electron Devices, 2022). No measured shift was compared for Nb.", "limits": "There is no silicon channel, gate metal or fixed charge, and the layer was put at the interface by hand. The potentials have no explicit long-range electrostatics. PET-MAD's energies favour large dipoles more than r²SCAN's do, so it probably exaggerates differences between layers. The slab's free faces can set its gap. The melt's height is fixed by an assumed volume for each oxide, which the added thickness mostly repeats.", "note": "This is one small glass. Its step scatters from glass to glass by 0.6 to 1.2 V, depending on the layer, so only the mean of many is a prediction. A state's shares are as the DFT code divides it among the atoms, and another division would give other shares.", "zero_of_the_shifts": "The blank only adds HfO₂ to HfO₂, which should shift nothing, yet its vacuum step lies 0.26 ± 0.05 V from that of the stack with no layer, for an unknown cause. So the zero of these shifts is unsure by about that much, and those from the blank were mostly more negative than the measured ones. This layer's mean shift is negative from the blank and positive from the stack with no layer, so the calculation doesn't show which way it moves a threshold.", "threshold_shift_of_all_cells_V": {"mean": -0.023, "standard_error": 0.067, "cells": 127, "mean_from_the_stack_with_no_layer": 0.238}, "r2SCAN": {"vacuum_step_hafnia_less_silica_eV": -1.827, "slab_gap_eV": 3.196, "highest_filled_state_shares": {"Si": 0.01, "O": 0.94, "Hf": 0.0, "Nb": 0.01, "Al": 0.04}, "lowest_empty_state_shares": {"Si": 0.01, "O": 0.3, "Hf": 0.03, "Nb": 0.66, "Al": 0.0}, "threshold_shift_V": -0.039, "largest_force_left_eV_per_angstrom": 0.107, "dopants": {"Al": {"effective_coordination_number": 3.78, "oxygen_bond_angstrom": 1.749, "share_of_its_oxygens_on_Si": 0.57, "share_of_its_oxygens_on_Hf": 0.29}, "Nb": {"effective_coordination_number": 4.64, "oxygen_bond_angstrom": 1.916, "share_of_its_oxygens_on_Si": 0.52, "share_of_its_oxygens_on_Hf": 0.24}}, "Si_O_Si_bridges": 39, "oxygens_on_one_Si": 18, "O_O_bonds": 0}, "structure_from_the_learned_potentials": {"cell_angstrom": [10.5, 10.5, 29.0], "elements": "Si O O O O Si O Si O O O O O O O O Si O O O O Si Si O Si Si Si Si O O O O O O O O O Si O O O Si Si O O O Si O Si Si Si Si O O Si O O O O O O O Si Si O O Si Si O Si O O O O O O O Hf O O O O O O Hf Hf Hf Hf Hf Hf Hf O O Hf Hf Hf Hf Hf Hf Hf Hf Hf Hf O O O O O Hf O O O Hf O O Hf O O O O O O O O O O O O O Hf O O Hf O O O O O Hf O O O O O O O O O O O Nb Al O O Nb Nb O O O O O O Nb O O Al O Nb O Nb", "tags": "00000110011001011111111110001000100000011011111001110100100101001111111022111212111212111222212111111221221221112122111222122212221122221112211211111111111111111111111111", "positions_angstrom": [[9.438, 1.567, 7.155], [3.667, 6.087, 7.314], [10.252, 8.343, 5.534], [7.912, 2.169, 7.308], [0.241, 3.894, 8.436], [3.865, 7.632, 12.363], [8.46, 10.132, 12.234], [0.986, 3.529, 7.062], [6.335, 0.138, 7.069], [6.008, 4.365, 12.298], [0.918, 0.317, 15.055], [3.45, 8.221, 8.838], [4.907, 9.695, 5.177], [1.165, 2.279, 10.598], [9.073, 8.654, 8.034], [3.529, 4.8, 11.06], [2.065, 5.437, 11.36], [4.598, 2.538, 11.27], [1.177, 5.719, 10.048], [1.526, 7.919, 15.484], [4.349, 7.048, 13.856], [6.278, 6.878, 10.369], [9.748, 9.362, 11.681], [2.465, 6.871, 12.051], [10.295, 5.049, 9.48], [6.342, 1.71, 7.424], [2.511, 9.424, 8.247], [1.383, 8.343, 5.738], [3.622, 9.242, 12.412], [2.467, 2.821, 7.185], [5.47, 8.047, 7.118], [5.261, 2.635, 6.608], [5.566, 0.236, 11.26], [9.355, 0.16, 6.374], [1.267, 4.969, 6.388], [10.402, 2.577, 6.299], [9.43, 6.233, 8.774], [3.481, 10.419, 5.589], [10.253, 1.352, 8.549], [1.92, 10.469, 9.301], [5.376, 6.317, 9.146], [2.72, 5.62, 6.068], [4.483, 3.943, 12.058], [9.407, 4.397, 10.661], [5.931, 1.797, 9.03], [5.155, 7.37, 11.422], [1.48, 1.827, 14.766], [7.583, 8.795, 5.789], [6.082, 9.27, 6.254], [5.855, 1.717, 10.646], [8.2, 9.896, 16.622], [8.839, 7.682, 9.287], [2.229, 6.995, 5.304], [0.032, 0.05, 10.934], [9.071, 9.065, 6.445], [2.196, 9.582, 5.019], [5.967, 9.169, 13.324], [1.453, 8.596, 7.344], [3.56, 4.339, 5.401], [7.262, 7.952, 9.648], [3.37, 10.364, 7.23], [7.384, 5.874, 10.963], [4.518, 7.212, 8.126], [3.714, 2.834, 6.088], [9.628, 8.139, 10.628], [7.524, 1.699, 13.959], [4.914, 10.248, 12.67], [0.716, 2.811, 12.086], [5.893, 1.94, 16.327], [0.712, 0.936, 9.795], [7.302, 2.267, 11.268], [3.457, 1.497, 5.158], [0.293, 9.739, 21.954], [3.798, 1.965, 22.163], [2.596, 5.084, 15.97], [9.751, 5.809, 15.705], [2.075, 8.58, 20.359], [7.296, 0.493, 23.543], [5.386, 0.665, 20.136], [7.292, 9.739, 21.956], [5.536, 3.381, 20.375], [0.364, 8.597, 18.389], [1.99, 3.422, 20.33], [5.544, 6.9, 23.974], [7.275, 4.728, 19.927], [3.796, 0.491, 23.542], [8.868, 2.248, 18.466], [7.276, 10.003, 19.851], [2.025, 7.308, 18.761], [2.044, 8.33, 22.439], [9.045, 3.083, 22.459], [9.043, 4.457, 23.928], [2.046, 1.643, 23.978], [9.19, 7.365, 18.547], [5.545, 8.33, 22.439], [0.431, 9.968, 19.904], [0.674, 4.625, 16.442], [5.476, 2.13, 18.601], [5.218, 7.24, 18.304], [3.706, 4.566, 19.811], [3.733, 10.107, 19.668], [7.294, 5.749, 23.553], [3.794, 5.75, 23.553], [3.658, 8.549, 18.354], [9.044, 6.899, 23.974], [5.543, 9.704, 23.906], [5.808, 8.585, 19.872], [2.042, 4.457, 23.928], [5.546, 3.082, 22.46], [8.664, 0.973, 16.555], [3.601, 6.058, 18.342], [2.01, 0.561, 19.604], [0.294, 5.749, 23.552], [4.99, 7.063, 16.287], [3.793, 4.49, 21.974], [0.295, 0.493, 23.542], [0.027, 3.496, 18.061], [9.004, 5.872, 19.877], [7.204, 7.086, 14.804], [0.294, 4.491, 21.972], [5.544, 4.458, 23.927], [7.295, 4.492, 21.973], [1.936, 5.91, 20.181], [0.295, 1.968, 22.163], [9.047, 9.702, 23.907], [2.043, 6.899, 23.972], [4.251, 0.608, 17.804], [3.795, 7.213, 22.157], [0.294, 7.213, 22.155], [9.045, 8.328, 22.439], [5.669, 5.869, 19.71], [8.007, 9.087, 18.044], [2.046, 3.082, 22.459], [9.046, 1.642, 23.981], [7.294, 7.212, 22.156], [7.297, 1.967, 22.164], [8.974, 8.569, 20.287], [9.075, 3.316, 20.285], [0.37, 4.591, 19.853], [5.548, 1.642, 23.981], [2.046, 9.704, 23.907], [0.435, 6.042, 18.114], [9.401, 0.688, 19.611], [3.79, 9.738, 21.954], [7.216, 3.464, 18.421], [9.64, 2.534, 12.414], [6.752, 9.731, 15.925], [8.217, 3.628, 16.082], [5.814, 4.762, 15.52], [9.299, 8.955, 15.876], [7.918, 5.445, 15.67], [7.515, 2.089, 15.579], [0.089, 8.758, 12.962], [3.97, 3.385, 18.306], [7.905, 4.304, 11.94], [5.812, 8.32, 14.978], [4.223, 9.489, 15.532], [7.654, 6.342, 17.473], [1.609, 1.969, 13.165], [7.213, 0.997, 18.554], [2.886, 1.878, 15.579], [1.198, 4.375, 12.256], [4.411, 0.799, 15.792], [0.562, 3.01, 15.337], [8.289, 4.9, 13.587], [8.307, 1.337, 12.506], [4.653, 0.88, 13.788], [0.385, 9.035, 14.812], [3.843, 4.23, 13.562], [4.196, 5.406, 15.036]]}, "structure_after_r2SCAN": {"cell_angstrom": [10.5, 10.5, 29.0], "elements": "Si O O O O Si O Si O O O O O O O O Si O O O O Si Si O Si Si Si Si O O O O O O O O O Si O O O Si Si O O O Si O Si Si Si Si O O Si O O O O O O O Si Si O O Si Si O Si O O O O O O O Hf O O O O O O Hf Hf Hf Hf Hf Hf Hf O O Hf Hf Hf Hf Hf Hf Hf Hf Hf Hf O O O O O Hf O O O Hf O O Hf O O O O O O O O O O O O O Hf O O Hf O O O O O Hf O O O O O O O O O O O Nb Al O O Nb Nb O O O O O O Nb O O Al O Nb O Nb", "tags": "00000110011001011111111110001000100000011011111001110100100101001111111022111212111212111222212111111221221221112122111222122212221122221112211211111111111111111111111111", "positions_angstrom": [[9.438, 1.567, 7.155], [3.667, 6.087, 7.314], [10.252, 8.343, 5.534], [7.912, 2.169, 7.308], [0.241, 3.894, 8.436], [3.913, 7.473, 12.351], [8.551, 9.996, 12.312], [0.986, 3.529, 7.062], [6.335, 0.138, 7.069], [6.002, 4.266, 12.128], [1.012, 0.092, 14.998], [3.45, 8.221, 8.838], [4.907, 9.695, 5.177], [1.193, 2.238, 10.582], [9.073, 8.654, 8.034], [3.483, 4.618, 10.985], [2.061, 5.307, 11.367], [4.599, 2.361, 11.276], [1.147, 5.673, 10.097], [1.664, 7.699, 15.388], [4.438, 6.867, 13.816], [6.312, 6.791, 10.328], [9.828, 9.282, 11.672], [2.517, 6.708, 12.072], [10.284, 5.036, 9.472], [6.342, 1.71, 7.424], [2.511, 9.424, 8.247], [1.383, 8.343, 5.738], [3.683, 9.086, 12.397], [2.467, 2.821, 7.185], [5.47, 8.047, 7.118], [5.261, 2.635, 6.608], [5.62, 0.085, 11.198], [9.355, 0.16, 6.374], [1.267, 4.969, 6.388], [10.402, 2.577, 6.299], [9.43, 6.233, 8.774], [3.481, 10.419, 5.589], [10.253, 1.352, 8.549], [1.921, 10.451, 9.309], [5.409, 6.282, 9.089], [2.72, 5.62, 6.068], [4.478, 3.807, 11.979], [9.408, 4.305, 10.615], [5.932, 1.765, 9.026], [5.174, 7.217, 11.384], [1.572, 1.598, 14.707], [7.583, 8.795, 5.789], [6.082, 9.27, 6.254], [5.873, 1.591, 10.628], [8.309, 9.643, 16.537], [8.844, 7.674, 9.278], [2.229, 6.995, 5.304], [-0.001, 0.024, 10.9], [9.071, 9.065, 6.445], [2.196, 9.582, 5.019], [6.067, 8.986, 13.233], [1.453, 8.596, 7.344], [3.56, 4.339, 5.401], [7.276, 7.921, 9.671], [3.37, 10.364, 7.23], [7.424, 5.785, 10.901], [4.518, 7.212, 8.126], [3.714, 2.834, 6.088], [9.664, 8.089, 10.604], [7.548, 1.553, 13.907], [4.998, 10.067, 12.616], [0.752, 2.696, 12.09], [6.01, 1.691, 16.286], [0.709, 0.914, 9.781], [7.332, 2.129, 11.241], [3.457, 1.497, 5.158], [0.438, 9.451, 21.859], [3.942, 1.677, 22.067], [2.686, 4.857, 15.929], [9.886, 5.594, 15.563], [2.22, 8.285, 20.258], [7.441, 0.205, 23.448], [5.527, 0.382, 20.06], [7.437, 9.451, 21.86], [5.688, 3.102, 20.281], [0.505, 8.327, 18.282], [2.134, 3.144, 20.235], [5.689, 6.612, 23.878], [7.426, 4.443, 19.834], [3.94, 0.203, 23.446], [9.025, 1.977, 18.389], [7.413, 9.73, 19.768], [2.17, 7.033, 18.642], [2.189, 8.042, 22.343], [9.19, 2.795, 22.363], [9.188, 4.169, 23.832], [2.191, 1.355, 23.883], [9.328, 7.094, 18.444], [5.69, 8.042, 22.343], [0.582, 9.677, 19.809], [0.771, 4.387, 16.349], [5.621, 1.856, 18.523], [5.368, 6.972, 18.22], [3.852, 4.287, 19.715], [3.878, 9.816, 19.571], [7.439, 5.461, 23.458], [3.939, 5.462, 23.457], [3.796, 8.277, 18.245], [9.189, 6.611, 23.878], [5.688, 9.416, 23.81], [5.925, 8.318, 19.795], [2.187, 4.169, 23.832], [5.69, 2.794, 22.364], [8.76, 0.729, 16.473], [3.77, 5.794, 18.276], [2.154, 0.268, 19.514], [0.439, 5.461, 23.456], [5.109, 6.836, 16.209], [3.937, 4.202, 21.878], [0.44, 0.205, 23.446], [0.162, 3.232, 17.977], [9.147, 5.59, 19.768], [7.298, 6.877, 14.716], [0.438, 4.203, 21.877], [5.689, 4.17, 23.832], [7.44, 4.204, 21.877], [2.064, 5.632, 20.061], [0.44, 1.68, 22.068], [9.192, 9.414, 23.811], [2.188, 6.611, 23.876], [4.378, 0.339, 17.732], [3.94, 6.925, 22.061], [0.438, 6.925, 22.06], [9.19, 8.04, 22.343], [5.846, 5.599, 19.614], [8.129, 8.834, 17.962], [2.191, 2.794, 22.363], [9.19, 1.354, 23.885], [7.439, 6.924, 22.06], [7.441, 1.679, 22.069], [9.118, 8.281, 20.192], [9.214, 3.028, 20.201], [0.515, 4.311, 19.757], [5.692, 1.354, 23.885], [2.19, 9.416, 23.812], [0.559, 5.778, 18.008], [9.571, 0.405, 19.504], [3.935, 9.45, 21.858], [7.374, 3.194, 18.32], [9.676, 2.422, 12.389], [6.852, 9.486, 15.862], [8.337, 3.418, 15.985], [5.904, 4.524, 15.436], [9.413, 8.71, 15.795], [8.052, 5.22, 15.534], [7.614, 1.877, 15.532], [0.247, 8.638, 12.87], [4.12, 3.119, 18.216], [7.902, 4.175, 11.839], [5.909, 8.102, 14.873], [4.328, 9.264, 15.447], [7.802, 6.11, 17.357], [1.67, 1.797, 13.108], [7.367, 0.74, 18.508], [2.984, 1.649, 15.513], [1.205, 4.263, 12.292], [4.513, 0.571, 15.734], [0.63, 2.756, 15.287], [8.296, 4.724, 13.509], [8.368, 1.212, 12.479], [4.769, 0.696, 13.743], [0.505, 8.808, 14.737], [3.898, 4.092, 13.497], [4.297, 5.211, 15.003]]}, "run_times": ["melt and quench of 2 cells with the learned potential PET-MAD, 64 runs (170 atoms): 2,141 to 6,332 s each on 4 vCPUs (AMD EPYC, Intel Xeon).", "r²SCAN relaxation, 128 runs (170 atoms): 119 to 1,205 s each on 16 vCPUs (AMD EPYC, Intel Xeon).", "HSE06 single point, 4 runs (170 atoms): 407 to 812 s each on 16 vCPUs (AMD EPYC)."]}